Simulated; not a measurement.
{"formula": "K3Sc(PO4)2", "space_group": "P-3", "property": "relaxed structure and formation energy", "method": {"name": "r²SCAN", "program": "dft", "known_error": "On oxides and halides in our tests, it missed measured formation enthalpies by 0.07 eV per atom and volumes by 1% on average. Its competing phases and elements may have used any of our builds. Put on one zero, their energies agreed within 0.13 meV per atom in nine of ten, but about one magnetic run in fifty ended in another state."}, "notes": ["The hull is built from a list of measured and predicted phases of these elements, in the same method. Most of those were relaxed by a learned potential and then loosely by DFT, which in a few left the potential's cell as it was.", "In our tests the cohesive energies of 22 transition metals missed by 0.4 eV per atom on average, and a compound carries its elements' errors in proportion.", "A label such as K1 counts that element's sites, in the structure's order.", "The formation energy is relative to bcc K, hcp Sc (ferromagnetic in r²SCAN, unlike the real metal; the moments lower that metal by about 40 meV per Sc atom), black P (measured enthalpies usually start from red P or else from white P, which lies higher) and O₂ molecules.", "Our list of phases has no other structure of this formula, so none was compared.", "The gap in r²SCAN is typically 20 to 30% too narrow, by our tests."], "values": {"formation_energy_eV_per_atom": -2.785, "energy_above_hull_meV_per_atom": 0, "cohesive_energy_eV_per_atom": 5.36, "band_gap_eV": 4.97, "gap_is_direct": false, "least_direct_gap_eV": 5.02, "density_g_per_cm3": 2.99, "volume_Å3_per_atom": 13.96, "magnetic_order": "none", "dimensions_of_bonding": 3, "is_polar": false, "nearest_neighbours_Å": {"P–O": 1.51, "Sc–O": 2.08, "K–O": 2.62}, "neighbours": {"K1": "12 O (6 at 3.08 and 6 at 3.26 Å)", "K2": "9 O (3 at 2.76, 3 at 2.87 and 3 at 3.37 Å) [3 more O at 3.69 Å]", "K3": "9 O at 2.62 to 3.05 Å [2 more O at 3.39 to 3.45 Å]", "Sc1 and Sc2": "6 O at 2.08 to 2.13 Å [ScO₆ octahedron, angles 87 to 94°]", "P": "4 O (1 at 1.51, 2 at 1.55 and 1 at 1.56 Å)", "O1 and O4": "1 P at 1.55 Å, 1 Sc at 2.09 to 2.13 Å (P–O–Sc 150 to 162°) and 3 K at 2.75 to 3.08 Å", "O2": "1 P at 1.51 Å and 4 K at 2.62 to 3.26 Å", "O3": "1 P at 1.56 Å, 1 Sc at 2.08 Å (P–O–Sc 176°) and 4 K at 2.87 to 3.37 Å"}, "shortest_distances_of_other_pairs_Å": {"K–P": 3.06, "K–Sc": 3.55, "K–K": 3.66}, "lowest_mixture_of_other_formulas": [{"formula": "K4P2O7", "space_group": "C2", "share_of_atoms": 0.619, "formation_energy_eV_per_atom": -2.448, "structure_is_by_analogy": true}, {"formula": "KScP2O7", "space_group": "P2_1/c", "share_of_atoms": 0.262, "formation_energy_eV_per_atom": -2.874}, {"formula": "Sc2O3", "space_group": "Ia-3", "share_of_atoms": 0.119, "formation_energy_eV_per_atom": -3.857, "structure_is_from": "the Materials Project"}], "energy_above_that_mixture_meV_per_atom": -58}, "measured": ["Measured at 293 K: a = 9.430 Å and c = 7.629 Å (Efremov et al., Revue de Chimie Minerale 22, 666, 1985; COD 1518088). The relaxed volume is 0.2% smaller. In the measured cell, the relaxed fractional coordinates put every atom within 0.23 Å of its measured place.", "Measured: volume 13.99 Å³/atom (293 K, diffraction)."], "structure": {"cell": {"a": 9.456, "c": 7.57}, "sites": [["K", "1a", 0, 0, 0], ["K", "2d", "1/3", "2/3", 0.0074], ["K", "6g", 0.0018, 0.3345, 0.2561], ["Sc", "1b", 0, 0, 0.5], ["Sc", "2d", "1/3", "2/3", 0.5321], ["P", "6g", 0.0119, 0.672, 0.273], ["O", "6g", 0.0069, 0.1832, 0.6603], ["O", "6g", 0.0657, 0.6996, 0.082], ["O", "6g", 0.1444, 0.6624, 0.3861], ["O", "6g", 0.1535, 0.4878, 0.7017]], "relaxed_in": "r²SCAN", "before_relaxation": {"source": "a measured one from the Crystallography Open Database", "space_group": "P-3", "cell": {"a": 9.43, "c": 7.629}, "sites": [["K", "1a", 0, 0, 0], ["K", "2d", "1/3", "2/3", 0.0048], ["K", "6g", 0.0012, 0.3335, 0.2501], ["Sc", "1b", 0, 0, 0.5], ["Sc", "2d", "1/3", "2/3", 0.5241], ["P", "6g", 0.0115, 0.6723, 0.277], ["O", "6g", 0.0062, 0.185, 0.6628], ["O", "6g", 0.0387, 0.6813, 0.0834], ["O", "6g", 0.1482, 0.6666, 0.3752], ["O", "6g", 0.1559, 0.4879, 0.6876]]}}, "notes_on_the_results": {"notes": ["DFT reaches this structure both by itself and after a learned potential has taken the relaxation's first steps. No distortion of lower symmetry was looked for, except any that an order of spins or orbitals brings, so the crystal may be unstable against one.", "Through its 6 O, each Sc shares corners with 6 P. Through its 4 O, P shares corners with 3 Sc. That count leaves out K.", "The relaxed crystal is itself among the listed phases, one from the Materials Project, and the Materials Project or the COD lists a sample in its space group.", "No moments survive from a start with parallel spins.", "The band gap is indirect, from A to Γ. The least direct gap lies at A."]}, "run_times": {"relaxation_and_ground_state": ["The learned potential PET-MAD, first guess at the structure, which DFT may not use (42 atoms): 15 s on 4 vCPUs (AMD EPYC).", "r²SCAN single point, 3 runs (42 atoms): from 10 s (80 k-points) to 14 s (18 k-points, spin-polarised) on 16 vCPUs (AMD EPYC), summing to 37 s.", "r²SCAN relaxation, 2 runs (42 atoms): 10 s (18 k-points, 4 steps) and 10 s (12 k-points, 6 steps) on 16 vCPUs (AMD EPYC).", "r²SCAN single point with band energies, 2 runs (42 atoms, 18 k-points): 14 s (bands at 14 k-points) and 15 s (bands at 21 k-points) on 16 vCPUs (AMD EPYC).", "Together these used 24 vCPU-minutes."]}}